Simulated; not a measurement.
{"formula": "ZnRhF6", "space_group": "P-31c", "property": "electric field gradients and quadrupole couplings", "method": {"name": "r²SCAN", "program": "dft", "known_error": "In our tests on 74 crystals, none a known magnet or with a U, 83 quadrupole couplings lay typically 10% from the measured ones, but small ones can be far off, and in four salts with nearly degenerate d orbitals Fe's Mössbauer splittings were mostly 1.6 to 3 times too large."}, "notes": ["The gradients are for atoms at rest. Vzz is the tensor's principal value of largest size. A coupling is the size of eQVzz/h, for the isotope's tabulated quadrupole moment Q (Stone, IAEA, INDC(NDS)-0833, 2021).", "The gradients are those of the magnetic state, whose order, uneven filling of the orbitals or slight distortion can give a site a gradient or an asymmetry that the structure's symmetry forbids. Where it makes a site's atoms differ, the largest is given. An NQR line leaves out the hyperfine field of that order, which would split it.", "The remaining notes are on the crystal's structure and ground state.", "r²SCAN can choose the wrong magnetic order, or give one to a crystal that really has none."], "caution": "The crystal's structure or ground state is in some doubt; see the notes after the results.", "structure": {"cell": {"a": 4.905, "c": 9.239}, "sites": [["Zn", "2c", "1/3", "2/3", 0.25], ["Rh", "2b", 0, 0, 0], ["F", "12i", 0.0113, 0.3227, 0.1218]], "relaxed_in": "r²SCAN", "starting_structure": "a calculated one from the Alexandria database"}, "values": {"sites": {"Zn": {"Vzz_1e21_V_per_m2": -1.37, "asymmetry": 0.0, "Vzz_axis": "along c", "isotope": "67Zn", "quadrupole_coupling_size_MHz": 4.04, "highest_NQR_line_MHz": 1.21}, "Rh": {"Vzz_1e21_V_per_m2": 24.0, "asymmetry": 0.0}, "F": {"Vzz_1e21_V_per_m2": 18.2, "asymmetry": 0.13}}}, "ground_state": {"method": "r²SCAN", "program": "dft", "energy_above_hull_meV_per_atom": 6, "magnetic_order": "antiferromagnetic"}, "notes_on_the_results": {"notes": ["The remaining notes are on the crystal's structure and ground state.", "The crystal lies 6 meV per atom above another structure of this formula, one from the Materials Project in space group R-3.", "Without a U, the gap in r²SCAN of a compound with moments on an open d shell can be several times too narrow.", "The ground state leaves out spin–orbit coupling, which is strong on Rh, and can change or remove the moments, and with them the order and any gap."]}, "run_times": {"this_property": ["r²SCAN single point with electric field gradients (16 atoms, 256 k-points, spin-polarised): 18 s on 16 vCPUs (AMD EPYC)."]}}